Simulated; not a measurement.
{"formula": "Ni2MnSn", "space_group": "Fm-3m", "property": "relaxed structure and ground state", "method": {"name": "AM05", "program": "VASP 6.6.1", "in_general": "The crystal is relaxed with density functional theory in VASP, a plane-wave PAW code, using AM05, a GGA functional, with spin. DFT starts from a learned potential's guess (PET-MAD or PET-OMat) where that lies near the starting structure, and from the starting structure too where the guess goes far. A few collinear magnetic orders are tried wherever a moment survives, and the relaxation keeps the starting symmetry unless such an order lowers it. All this is at 0 K, for perfectly ordered crystals, without zero-point energy, spin–orbit coupling, a Hubbard U or long-range dispersion forces. VASP gives the energies, forces and stresses, and our own optimiser moves the atoms and the cell, with the stress corrected for the finite cutoff."}, "structure": {"cell": {"a": 5.956}, "sites": [["Ni", "8c", 0.25, 0.25, 0.25], ["Mn", "4a", 0, 0, 0], ["Sn", "4b", 0.5, 0.5, 0.5]], "relaxed_in": "AM05", "starting_structure": "a measured one from the Crystallography Open Database", "before_relaxation": {"space_group": "Fm-3m", "cell": {"a": 6.06}, "sites": [["Ni", "8c", 0.25, 0.25, 0.25], ["Mn", "4a", 0, 0, 0], ["Sn", "4b", 0.5, 0.5, 0.5]]}}, "values": {"volume_Å3_per_atom": 13.21, "density_g_per_cm3": 9.15, "formation_energy_eV_per_atom": -0.172, "band_gap_eV": 0.0, "magnetic_order": "ferromagnetic", "net_spin_moment_μB_per_formula_unit": 3.99, "largest_atomic_spin_moment_μB": 3.41}, "measured": ["Measured at an unlisted temperature: a = 6.060 Å (Physica Status Solidi, Sectio A: Applied Research 76, K117, 1983; COD 1537755). The relaxed volume is 5.1% smaller."], "notes_on_the_results": {"notes": ["Relaxed Ni₂MnSn: space group Fm-3m, 4 atoms in the primitive cell, 13.21 Å³ per atom, 9.15 g/cm³", "Neighbours: Ni has 4 Sn at 2.58 Å, 4 Mn at 2.58 Å and 6 Ni at 2.98 Å. Mn has 8 Ni at 2.58 Å and 6 Sn at 2.98 Å. Sn has 8 Ni at 2.58 Å and 6 Mn at 2.98 Å.", "Formation energy: −0.172 eV per atom, from ferromagnetic fcc Ni (space group Fm-3m), fcc Mn (space group Fm-3m, not its usual form) and grey Sn (space group Fd-3m).", "Magnetism: ferromagnetic, with a net moment of 3.99 μB per formula unit (μ₀M = 0.880 T). The moments within atomic spheres, whose radii are about 0.4 of each atom's shortest bond and so grow with it, are Ni 0.24, Mn 3.41 μB.", "This is the lowest state found from five collinear starts. On the structure relaxed from parallel spins, rougher runs with fewer k-points give the states these energies in meV per Mn, by the share of Mn–Mn pairs that are opposed: parallel, 0; 1/4 at 4.21 Å and half at 5.95 Å, +55; 2/3 at 4.21 Å and 1/3 at 5.95 Å, +67; half at 4.21 Å and all at 5.95 Å, +74. With each relaxed and with the full k-points, the best other state of short period lies 66 meV per Mn higher. An order that turns over less often, as with two layers up and two down, or unevenly, as with one spin in four, lies closer to parallel spins, at +55 meV per Mn in the rougher runs, but isn't counted as the best other state. The list leaves out further states, from +89 up.", "Band gap (AM05): none, so it is a metal. The density of states at the Fermi level, averaged over about 0.1 eV, is 0.64 per eV per atom. Its spin polarisation is 28%, in favour of the minority spin."]}, "run_times": {"this_calculation": ["VASP, AM05 single point, 6 runs (spin-polarised): from 21 s (4 atoms, 5×5×5 k-mesh, light settings) to 2.5 min (8 atoms, 500 k-points) on 16 vCPUs, summing to 5.9 min.", "VASP, AM05 single point, 2 runs (16 atoms, 128 k-points, spin-polarised, light settings): 2.4 to 2.7 min each on 32 vCPUs.", "The learned potential PET-OMat, finite-difference Hessian to precondition DFT's relaxation, 3 runs: from 10 s (4 atoms) to 12 s (8 atoms) on 4 vCPUs (AMD EPYC), summing to 33 s.", "VASP, AM05 relaxation, 3 runs (spin-polarised): from 93 s (4 atoms, 7×7×7 k-mesh, 3 steps) to 9.7 min (8 atoms, 196 k-points, 4 steps) on 16 vCPUs (AMD EPYC), summing to 14 min.", "VASP, AM05 single point with band energies (4 atoms, 13×13×13 k-mesh, bands at 83 k-points, spin-polarised): 62 s on 16 vCPUs (Intel Xeon).", "Together these used 8.4 vCPU-hours."]}}